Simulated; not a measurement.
{"formula": "Na3Tl3CoO8", "space_group": "R-3m", "property": "effective masses", "method": {"name": "r²SCAN without spin–orbit coupling or phonons, as the bare bands' conductivity masses, averaged over each edge's carriers at 300 K", "program": "The DFT code and BoltzTraP2 26.3.1", "known_error": "We have no test on magnets or on bands as narrow as its holes', whose masses depend strongly on the functional, and whose real carriers often hop as small polarons."}, "notes": ["A carrier's mass is the harmonic mean over directions.", "The distance to the next band is the least at one k-point, among the states within 0.1 eV of the edge.", "A density-of-states mass is that of one band with both spins which would hold as many carriers.", "Spin–orbit coupling on its heavy atoms can change the masses markedly.", "The moments are held in their order, which a real crystal may have lost at 300 K. Another order, even of nearly the same energy, can halve or double a heavy mass.", "Values are capped at 50 mₑ. A heavier mass is only rough, and the interpolation's noise can make it far too light.", "The remaining notes are on the crystal's structure and ground state.", "r²SCAN can choose the wrong magnetic order, or give one to a crystal that really has none."], "caution": "Some of these results are doubtful; see the notes after them.", "values": {"electron_mass_mₑ": 0.96, "electron_masses_by_direction_mₑ": {"in the ab plane": 0.67, "along c": 6.1}, "electron_density_of_states_mass_mₑ": 0.69, "effective_density_of_conduction_states_at_300_K_per_cm3": 1.4e+19, "conduction_bottom_at": "Γ", "distance_to_the_next_conduction_band_of_its_spin_eV": 1.18, "distance_to_the_conduction_bottom_of_the_other_spin_eV": 0.73, "hole_mass_mₑ": 3.2, "hole_masses_by_direction_mₑ": {"in the ab plane": 2.1, "along c": "over 50"}, "hole_density_of_states_mass_mₑ": 4.9, "effective_density_of_valence_states_at_300_K_per_cm3": 2.8e+20, "valence_top_at": "Γ", "distance_to_the_next_valence_band_of_its_spin_eV": 0.0, "distance_to_the_valence_top_of_the_other_spin_eV": 0.24}, "structure": {"cell": {"a": 6.53, "c": 16.323}, "sites": [["Na", "9d", 0.5, 0, 0.5], ["Tl", "9e", 0.5, 0, 0], ["Co", "3a", 0, 0, 0], ["O", "6c", 0, 0, 0.2566], ["O", "18h", 0.1403, 0.8597, 0.065]], "relaxed_in": "r²SCAN", "starting_structure": "a calculated one from the Alexandria database"}, "ground_state": {"method": "r²SCAN", "program": "dft", "energy_above_hull_meV_per_atom": 56, "magnetic_order": "ferromagnetic", "kind_of_order_is_decided_in_this_method": false}, "notes_on_the_results": {"notes": ["Holes, whose edge lies at Γ: 2.15 mₑ in the ab plane and 100 along c, with a harmonic mean of 3.19. Their density-of-states mass, that of one band with both spins which would hold as many carriers as all their valleys do, is 4.94 mₑ. Two bands of one spin meet at the edge, to within 5 meV. The other spin's edge lies about 0.24 eV lower.", "HSE06 puts a band edge in another valley, so the masses may differ from these.", "HSE06 puts the valence top in the other spin, so the holes' masses may differ from these.", "The gap of these bands, 0.44 eV, is well under HSE06's, 1.83, but HSE06 can overstate the gaps of such compounds, so either may be the nearer.", "The real crystal may be a metal, without these band edges.", "The remaining notes are on the crystal's structure and ground state.", "The magnetic order is undecided, since the lowest states are too close to rank with confidence.", "Without a U, the gap in r²SCAN of a compound with moments on an open d shell can be several times too narrow."]}, "run_times": {"this_property": ["r²SCAN single point with band energies, 5 runs (15 atoms, 6×6×6 k-mesh, spin-polarised): from 10 s (bands at 44 k-points) to 32 s (bands at 320 k-points) on 16 vCPUs (Intel Xeon), summing to 1.9 min.", "BoltzTraP2, band interpolation and Boltzmann transport (15 atoms, 11 bands, 199 irreducible k-points): 7 s on 4 vCPUs (AMD EPYC).", "Together these used 32 vCPU-minutes."]}}